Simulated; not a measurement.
{"material": "amorphous Zr₂₁Si₁₀Te₆₉ oxide", "nominal_atomic_percent": {"O": 66.67, "Si": 3.33, "Te": 23.0, "Zr": 7.0}, "how_its_cells_were_made": "The learned potential PET-MAD-S 1.6 cooled 6 melts of about 100 atoms (starting temperature 2800 to 3200 K) at 61 to 70 K/ps, with its pressure corrected to DFT's, to 45% of their starting temperature, and then to 300 K in a few ps. VASP, in r²SCAN+rVV10 without spin, then relaxed each glass's atoms and volume at 0 K. Springs kept the hot anions from pairing. So fast a quench leaves more disorder than a real glass has, and the composition may really crystallise or unmix.", "cell": "Number 3 of 6. One cell's values scatter about the glass's.", "atoms_in_the_cell": {"O": 66, "Si": 3, "Te": 23, "Zr": 7}, "structure": {"method": "A learned potential's quench, last relaxed in r²SCAN+rVV10 by our DFT code.", "cubic_cell_side_angstrom": 11.423, "positions_angstrom": {"O": [[7.94, 10.74, 4.5], [7.5, 10.34, 9.31], [6.1, 6.81, 7.07], [7.61, 9.07, 2.68], [1.41, 9.91, 8.09], [8.97, 8.22, 10.93], [7.0, 6.79, 9.69], [4.93, 3.06, 7.38], [9.84, 2.25, 9.34], [1.56, 6.39, 4.99], [11.0, 11.38, 7.01], [0.1, 9.34, 10.99], [2.78, 8.47, 10.38], [11.38, 8.43, 6.56], [2.82, 8.81, 4.2], [3.54, 10.83, 10.01], [3.29, 0.66, 5.18], [1.35, 0.24, 11.04], [8.14, 4.31, 9.97], [3.05, 4.19, 5.9], [5.82, 0.76, 5.77], [1.98, 1.19, 8.35], [8.59, 4.43, 4.74], [5.28, 9.1, 9.02], [9.74, 3.05, 6.73], [5.73, 4.74, 5.38], [7.19, 8.0, 5.14], [7.44, 2.37, 8.07], [4.96, 1.01, 0.23], [8.97, 9.57, 6.63], [9.73, 7.35, 8.38], [3.43, 7.81, 6.66], [6.44, 4.82, 0.97], [7.9, 1.94, 5.13], [1.54, 6.99, 8.51], [5.6, 3.23, 9.87], [7.91, 4.99, 7.41], [9.39, 6.87, 5.69], [1.0, 10.25, 2.16], [9.32, 10.42, 1.1], [6.36, 10.07, 6.75], [10.39, 2.55, 4.3], [10.83, 3.23, 1.73], [1.59, 3.22, 3.65], [3.64, 10.54, 1.43], [7.56, 0.52, 11.38], [8.73, 1.3, 2.52], [3.29, 1.62, 2.22], [1.17, 2.11, 6.07], [4.13, 6.47, 9.06], [3.58, 10.5, 7.08], [2.3, 5.67, 11.16], [4.23, 3.59, 0.56], [5.53, 0.83, 8.87], [0.92, 10.59, 4.89], [1.09, 2.89, 10.58], [10.27, 1.33, 0.27], [10.29, 4.86, 8.75], [4.97, 7.95, 2.57], [10.98, 6.56, 10.89], [8.91, 5.9, 0.88], [6.27, 9.81, 0.67], [4.27, 3.94, 3.35], [5.71, 0.42, 2.63], [2.05, 7.98, 1.49], [7.38, 6.19, 3.21]], "Si": [[5.85, 2.33, 8.49], [9.11, 3.0, 5.21], [4.36, 0.5, 1.71]], "Te": [[2.92, 3.53, 2.11], [10.56, 8.08, 0.54], [3.28, 7.06, 4.97], [4.55, 10.72, 5.47], [2.61, 1.22, 10.08], [5.96, 2.96, 0.29], [10.81, 6.64, 7.01], [1.2, 3.8, 5.37], [4.65, 3.22, 5.33], [2.42, 5.56, 9.3], [8.91, 3.61, 8.36], [10.75, 3.14, 11.01], [3.45, 6.72, 1.14], [7.65, 0.3, 6.17], [8.01, 4.84, 2.08], [6.48, 8.04, 1.51], [7.02, 8.9, 8.13], [9.27, 11.28, 10.85], [10.6, 1.58, 2.61], [0.98, 9.2, 3.67], [10.9, 9.77, 7.93], [8.81, 8.86, 4.86], [5.98, 5.68, 8.56]], "Zr": [[5.66, 10.84, 10.29], [7.38, 5.93, 5.45], [7.52, 11.07, 2.13], [2.11, 9.82, 0.27], [1.69, 0.23, 6.57], [9.11, 6.24, 10.09], [3.14, 8.81, 8.5]]}}, "density": {"method": "The volume that VASP's r²SCAN+rVV10 gave after the learned potential's quench.", "known_error": "It was 4% from the measured density (root mean square) in 45 oxide glasses and dense films.", "g_per_cm3": 5.25}, "thermal_conductivity": {"method": "Calculated by the harmonic theory of Allen and Feldman, in r²SCAN+rVV10 without spin, by our plane-wave PAW DFT code. That relaxed the cell's atoms again at its volume, to 0.003 eV/Å, and found its force constants by perturbation theory, at 500 eV and Γ. They were interpolated to 4×4×4 wavevectors, with the long-ranged forces of the Born charges. A mode's diffusivity sums its couplings to the others by the heat flux, and we gave that sum's delta function a Gaussian's standard deviation of 1 meV, which is four spacings of the lower half of the modes. The modes have Bose–Einstein statistics, and the structure is frozen at every temperature. Anharmonicity, the long free paths of sound waves, any electrons' heat and a film's interfaces are left out.", "known_error": "It usually reads low, and it failed its check on films. For about 55 bulk oxide glasses at room temperature, it gave a median 0.8 of the measured value, and 0.65 to 1.1 for eight in ten. About a quarter of those were measured as diffusivities, which we multiplied by our own heat capacities. For 19 oxide and nitride films the median was 0.8 too, but that range was 0.5 to 1.6, and it predicted the changes between one laboratory's films no better than assuming none. In–Zn and In–Ga–Zn oxides read 0.45 to 0.75, and no oxide of Hf or Zr could be checked. Other temperatures are nearly unchecked, and the cold values can be much lower still, as Si₃N₄'s was at 100 K.", "at_300_k_w_per_m_k": 0.513, "along_x_y_and_z_at_300_k_w_per_m_k": [0.466, 0.506, 0.568], "by_temperature_w_per_m_k": {"100 K": 0.291, "150 K": 0.379, "200 K": 0.44, "250 K": 0.483, "300 K": 0.513, "400 K": 0.552, "500 K": 0.574, "600 K": 0.588}}, "dielectric_response": {"method": "Perturbation theory in r²SCAN+rVV10 by our DFT code, on a shifted 2×2×2 mesh, with the ions' part from the harmonic modes at Γ. One soft mode can dominate that part in a cell.", "known_error": "These weren't themselves checked against measurements. In 356 oxide cells both constants were a median 2% above those of a method in VASP, whose static constant erred by about 25% against measured oxides. That one was 1.6 to 1.8 times too high for five of nine films with much La or Zr, and only 0.4 to 0.6 of the four highest measured constants, those of Nb₂O₅, SrTa₂O₆, LaLuO₃ and a bismuth borate.", "electronic_dielectric_constant": 4.36, "static_dielectric_constant": 18.3, "mean_born_charges_e": {"O": -2.16, "Si": 3.83, "Te": 4.05, "Zr": 5.38}}, "run_times": ["r²SCAN+rVV10 relaxation, perturbation theory with a field and Allen–Feldman sums in our DFT code (99 atoms): 687 s on 16 vCPUs (AMD EPYC)."]}